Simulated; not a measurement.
{"material": "CoAl(110) on HfO₂(−111) (baddeleyite structure)", "family": "metal films on oxides and halides", "design": {"metal": "CoAl(110)", "substrate": "HfO2(-111)"}, "interface": "CoAl(110) on HfO₂(−111) (baddeleyite structure)", "metal_structure": "caesium chloride", "model": "A clean film on a clean face, at 0 K. It is strained to a common cell with at least six of its atoms to a layer, and never to a smaller one or a multiple of that, even where the two lattices match, so it usually meets the face at many different sites. The work of adhesion is the work to part them, or twice the metal's surface energy if that is less. The contact angle follows from it by the Young–Dupré equation.", "method": "r²SCAN+rVV10 with PAW at 450 eV, in the DFT code. The learned potential PET-MAD searched for the face's reconstruction and the film's placing, and DFT relaxed the lowest that it found, with the ceramic's lower half held and the film's outer layers rigid. There is no dipole correction. Each material's crystal and surface energy, and an insulator's band edges, were calculated once beforehand, and aren't among this design's timed runs.", "check_against_measurements": {"summary": "The work of adhesion was compared with published wetting, mostly read at second hand (Harding 1970, Ogino 1973, Li 1992, Gladkikh 2015, and others). Nearly all is of liquid drops, whose works were divided by 0.78, the median ratio of the liquids' measured tensions to the calculated surface energies. On 46 pairs, changes were 0.73 J/m² off, against 0.84 for predicting none, but changes of substrate alone were no better than predicting none, and Fe, Co and Ni on silica came out about 1 J/m² too low. So the least change is supported only for a change of metal. A single contact angle, fitted to all pairs, does better, at 0.60. Pairs that reacted in the laboratory were left out, though some are allowed here, such as Ti on MgO. The angle was not scored, and the height and the barrier are unchecked. Three pairs that were found later, on Y₂O₃ and BaTiO₃, were missed by 0.4 to 0.6 J/m², and leave those figures nearly as they are. Only 16 of the listed crystals were compared, so the rest are unchecked, as are films of Sb, Bi and compounds.", "properties": {"work of adhesion": {"bar": "missed, with an error in a change of 0.73 J/m² where at most 0.45 was allowed, and 73% of signs right where 80% were needed", "least_change_taken_as_resolved": "0.8 J/m²"}}, "failed": {"a work of adhesion's change between two substrates": "an error in a change of 0.68 J/m², against a bar of 0.45 and 0.60 for predicting no change"}}, "known_limit": "The work to part is the strained film's, while the metal's surface energy is the unstrained one. The contact angle, the cap on the work of adhesion and any interface energy therefore mix the two, and may be biased where the strain changes the film's area by over 5%, as it does in this cell. The size of that bias wasn't calculated.", "warnings": ["The film is perfectly ordered, and none of its elements is let gather at a face. Its contact angle is only formal."], "work_of_adhesion_J_per_m2": 1.3, "work_to_part_J_per_m2": 1.3, "work_to_part_before_sides_relax_J_per_m2": 2.38, "work_to_part_by_PET_MAD_J_per_m2": 0.87, "given_back_as_sides_relax_J_per_m2": {"film": 0.24, "ceramic": 0.84}, "contact_angle_degrees": 121, "metal_surface_energy_J_per_m2": 2.67, "ceramic_surface_energy_mean_of_both_faces_J_per_m2": 1.49, "first_layer_above_highest_ceramic_atom_angstrom": 1.35, "first_layer_to_nearest_ceramic_atom": {"Al–O": {"least_angstrom": 1.89, "mean_angstrom": 2.41, "film_atoms": 11, "film_atoms_near_the_least": 6, "near_means_within_angstrom": 0.35}, "Al–Hf": {"least_angstrom": 2.81, "mean_angstrom": 3.14, "film_atoms": 11, "film_atoms_near_the_least": 5, "near_means_within_angstrom": 0.35}, "Co–O": {"least_angstrom": 1.99, "mean_angstrom": 2.43, "film_atoms": 11, "film_atoms_near_the_least": 6, "near_means_within_angstrom": 0.35}, "Co–Hf": {"least_angstrom": 2.58, "mean_angstrom": 3.03, "film_atoms": 11, "film_atoms_near_the_least": 4, "near_means_within_angstrom": 0.35}}, "in_the_top_angstrom_of_a_cell_of_the_bare_face": "4 O and 1 Hf", "area_angstrom2": 131.0, "film_principal_strains": [0.0616, -0.0013], "angle_as_laid_between_film_shortest_in_plane_bond_and_face_shortest_repeat_degrees": 44.7, "k_mesh": [3, 3, 1], "electron_barrier_with_HSE06_edges_eV": 1.98, "ceramic_HSE06_gap_on_its_mesh_eV": 5.71, "barrier_range_over_the_middle_atoms_eV": 1.03, "barrier_definition": "The bulk's HSE06 conduction edge, lined up on the electrostatic potential at the slab's middle atoms, less the slab's r²SCAN+rVV10 Fermi level. The range is the span of those atoms' line-ups. That span is between single sites of a thin, relaxed slab, and isn't the mean's error. In 173 test designs the innermost atoms alone moved the mean by at most about 0.25 eV.", "bulk_HSE06_and_r2SCAN_edges_seconds_on_16_CPUs": 60, "crystals": ["HfO₂ is indexed in P21/c, with a = 5.092 Å, b = 5.184 Å, c = 5.259 Å, β = 99.3°, as DFT relaxed it.", "CoAl is indexed in Pm-3m, with a = 2.818 Å, as DFT relaxed it. It started from the Materials Project's entry mp-284, which PET-MAD relaxed first."], "structure_relaxed_by_PET_MAD": {"cell_angstrom": [[9.924, 6.513, 0.0], [-10.182, 6.513, 0.0], [0.0, 0.0, 27.299]], "elements": ["O", "O", "O", "O", "O", "O", "O", "O", "O", "Hf", "Hf", "Hf", "O", "O", "O", "Hf", "Hf", "Hf", "Hf", "Hf", "Hf", "O", "O", "O", "Hf", "Hf", "Hf", "O", "O", "O", "O", "O", "O", "O", "O", "O", "O", "O", "O", "O", "O", "O", "O", "O", "O", "Hf", "Hf", "Hf", "O", "O", "O", "Hf", "Hf", "Hf", "Hf", "Hf", "Hf", "O", "O", "O", "Hf", "Hf", "Hf", "O", "O", "O", "O", "O", "O", "O", "O", "O", "O", "O", "O", "O", "O", "O", "O", "O", "O", "Hf", "Hf", "Hf", "O", "O", "O", "Hf", "Hf", "Hf", "Hf", "Hf", "Hf", "O", "O", "O", "Hf", "Hf", "Hf", "O", "O", "O", "O", "O", "O", "O", "O", "O", "Al", "Al", "Al", "Al", "Al", "Al", "Al", "Al", "Al", "Al", "Al", "Co", "Co", "Co", "Co", "Co", "Co", "Co", "Co", "Co", "Co", "Co", "Al", "Al", "Al", "Al", "Al", "Al", "Al", "Al", "Al", "Al", "Al", "Co", "Co", "Co", "Co", "Co", "Co", "Co", "Co", "Co", "Co", "Co", "Al", "Al", "Al", "Al", "Al", "Al", "Al", "Al", "Al", "Al", "Al", "Co", "Co", "Co", "Co", "Co", "Co", "Co", "Co", "Co", "Co", "Co", "Al", "Al", "Al", "Al", "Al", "Al", "Al", "Al", "Al", "Al", "Al", "Co", "Co", "Co", "Co", "Co", "Co", "Co", "Co", "Co", "Co", "Co"], "positions_angstrom": [[-1.777, 8.103, 5.5], [1.703, 1.59, 5.5], [4.925, 8.103, 5.5], [1.171, 8.955, 5.941], [-5.531, 8.955, 5.941], [-2.051, 2.442, 5.941], [-0.294, 12.294, 6.031], [3.186, 5.781, 6.031], [-3.516, 5.781, 6.031], [3.168, 8.015, 6.378], [-3.534, 8.015, 6.378], [-0.054, 1.502, 6.378], [3.315, 10.131, 6.38], [-3.387, 10.131, 6.38], [0.093, 3.618, 6.38], [1.325, 10.902, 6.647], [4.805, 4.388, 6.647], [-1.897, 4.388, 6.647], [-5.298, 5.097, 6.925], [-2.076, 11.61, 6.925], [1.404, 5.097, 6.925], [-7.236, 5.974, 6.684], [6.168, 5.974, 6.684], [-0.534, 5.974, 6.684], [-0.424, 8.026, 6.936], [-7.126, 8.026, 6.936], [6.279, 8.026, 6.936], [-0.626, 10.174, 7.434], [2.854, 3.661, 7.434], [-3.848, 3.661, 7.434], [1.572, 7.061, 7.64], [-5.13, 7.061, 7.64], [8.274, 7.061, 7.64], [-2.363, 7.959, 7.983], [1.117, 1.445, 7.983], [4.339, 7.959, 7.983], [1.56, 10.605, 8.615], [5.04, 4.091, 8.615], [-1.662, 4.091, 8.615], [-5.583, 4.788, 8.985], [-2.361, 11.302, 8.985], [1.119, 4.788, 8.985], [-0.148, 8.24, 9.221], [-6.85, 8.24, 9.221], [6.554, 8.24, 9.221], [-0.392, 10.426, 9.527], [3.088, 3.913, 9.527], [-3.614, 3.913, 9.527], [-0.188, 12.456, 9.63], [3.292, 5.942, 9.63], [-3.41, 5.942, 9.63], [1.348, 6.828, 9.787], [-5.354, 6.828, 9.787], [8.05, 6.828, 9.787], [-2.122, 7.497, 9.957], [1.358, 0.984, 9.957], [4.58, 7.497, 9.957], [2.632, 8.374, 10.142], [-4.068, 8.384, 10.124], [-0.57, 1.875, 10.119], [2.836, 10.404, 10.206], [-3.861, 10.395, 10.238], [-0.379, 3.885, 10.218], [-7.333, 6.085, 10.55], [6.116, 6.075, 10.54], [-0.611, 6.085, 10.564], [-1.883, 9.504, 10.788], [1.596, 3.021, 10.826], [4.801, 9.5, 10.765], [0.931, 10.284, 11.1], [4.376, 3.817, 11.159], [-2.292, 3.771, 11.093], [-5.166, 6.468, 11.808], [8.275, 6.467, 11.862], [1.56, 6.3, 11.851], [-2.357, 7.23, 12.177], [1.112, 0.738, 12.209], [4.396, 7.202, 12.109], [3.111, 10.711, 12.338], [-3.59, 10.632, 12.362], [-0.14, 4.152, 12.375], [-7.117, 6.353, 12.656], [6.364, 6.328, 12.646], [-0.393, 6.317, 12.665], [-0.194, 8.326, 12.855], [-6.927, 8.372, 12.834], [6.457, 8.358, 12.94], [-2.136, 9.229, 13.022], [1.302, 2.752, 12.971], [4.516, 9.235, 12.877], [1.151, 9.9, 13.056], [4.637, 3.361, 13.156], [-2.134, 3.424, 13.079], [-0.797, 10.794, 13.204], [2.66, 4.202, 13.61], [-4.101, 4.288, 13.06], [-3.869, 6.281, 13.328], [9.586, 6.308, 13.491], [2.948, 6.373, 13.329], [2.584, 8.442, 13.354], [-4.076, 8.502, 13.728], [-0.708, 1.99, 13.666], [1.405, 11.887, 13.857], [4.84, 5.392, 13.791], [-1.915, 5.373, 13.873], [-5.746, 6.388, 14.342], [7.515, 5.974, 14.361], [0.805, 6.156, 14.494], [6.692, 13.538, 16.061], [3.86, 14.138, 15.736], [-7.117, 16.47, 15.899], [1.094, 14.674, 15.895], [0.176, 10.548, 15.934], [-0.783, 19.527, 15.879], [-1.52, 15.262, 15.675], [-2.483, 11.154, 15.711], [-4.386, 15.858, 15.839], [-5.285, 11.776, 15.696], [1.87, 18.939, 15.993], [5.711, 15.848, 15.697], [2.759, 16.466, 15.704], [1.911, 12.285, 15.837], [0.166, 17.038, 15.953], [-0.639, 12.932, 16.095], [8.355, 15.292, 15.92], [-2.54, 17.6, 15.76], [-3.291, 13.598, 15.925], [4.772, 11.705, 15.842], [-6.237, 14.141, 15.893], [-8.956, 14.905, 15.928], [7.004, 15.631, 17.825], [4.271, 16.209, 17.717], [3.442, 12.06, 17.791], [1.544, 16.79, 17.834], [0.729, 12.642, 17.893], [-0.148, 8.523, 17.849], [-1.239, 17.389, 17.82], [-2.092, 13.244, 17.888], [-3.967, 17.962, 17.792], [-4.812, 13.832, 17.791], [-7.566, 14.446, 17.845], [5.209, 13.845, 17.842], [2.512, 14.421, 17.799], [1.655, 10.284, 17.867], [-0.273, 15.044, 17.844], [-1.142, 10.891, 17.861], [-2.16, 19.75, 17.905], [-3.0, 15.616, 17.808], [-3.885, 11.427, 17.747], [-5.747, 16.234, 17.858], [3.334, 18.564, 17.836], [0.546, 19.177, 17.886], [6.617, 13.545, 19.807], [3.863, 14.137, 19.807], [-7.151, 16.505, 19.807], [1.11, 14.729, 19.807], [0.278, 10.584, 19.807], [-0.812, 19.466, 19.807], [-1.644, 15.321, 19.807], [-2.476, 11.176, 19.807], [-4.397, 15.913, 19.807], [-5.229, 11.768, 19.807], [1.942, 18.874, 19.807], [5.656, 15.913, 19.807], [2.902, 16.505, 19.807], [2.07, 12.361, 19.807], [0.149, 17.098, 19.807], [-0.683, 12.953, 19.807], [8.409, 15.321, 19.807], [-2.605, 17.69, 19.807], [-3.436, 13.545, 19.807], [4.824, 11.768, 19.807], [-6.19, 14.137, 19.807], [-8.944, 14.729, 19.807], [7.032, 15.617, 21.799], [4.279, 16.209, 21.799], [3.447, 12.065, 21.799], [1.526, 16.802, 21.799], [0.694, 12.657, 21.799], [-0.138, 8.512, 21.799], [-1.228, 17.394, 21.799], [-2.06, 13.249, 21.799], [-3.981, 17.986, 21.799], [-4.813, 13.841, 21.799], [-7.567, 14.433, 21.799], [5.24, 13.841, 21.799], [2.486, 14.433, 21.799], [1.655, 10.288, 21.799], [-0.267, 15.025, 21.799], [-1.099, 10.88, 21.799], [-2.189, 19.762, 21.799], [-3.021, 15.617, 21.799], [-3.852, 11.472, 21.799], [-5.774, 16.209, 21.799], [3.318, 18.578, 21.799], [0.565, 19.17, 21.799]]}, "structure_relaxed_by_DFT": {"cell_angstrom": [[9.924, 6.513, 0.0], [-10.182, 6.513, 0.0], [0.0, 0.0, 27.299]], "elements": ["O", "O", "O", "O", "O", "O", "O", "O", "O", "Hf", "Hf", "Hf", "O", "O", "O", "Hf", "Hf", "Hf", "Hf", "Hf", "Hf", "O", "O", "O", "Hf", "Hf", "Hf", "O", "O", "O", "O", "O", "O", "O", "O", "O", "O", "O", "O", "O", "O", "O", "O", "O", "O", "Hf", "Hf", "Hf", "O", "O", "O", "Hf", "Hf", "Hf", "Hf", "Hf", "Hf", "O", "O", "O", "Hf", "Hf", "Hf", "O", "O", "O", "O", "O", "O", "O", "O", "O", "O", "O", "O", "O", "O", "O", "O", "O", "O", "Hf", "Hf", "Hf", "O", "O", "O", "Hf", "Hf", "Hf", "Hf", "Hf", "Hf", "O", "O", "O", "Hf", "Hf", "Hf", "O", "O", "O", "O", "O", "O", "O", "O", "O", "Al", "Al", "Al", "Al", "Al", "Al", "Al", "Al", "Al", "Al", "Al", "Co", "Co", "Co", "Co", "Co", "Co", "Co", "Co", "Co", "Co", "Co", "Al", "Al", "Al", "Al", "Al", "Al", "Al", "Al", "Al", "Al", "Al", "Co", "Co", "Co", "Co", "Co", "Co", "Co", "Co", "Co", "Co", "Co", "Al", "Al", "Al", "Al", "Al", "Al", "Al", "Al", "Al", "Al", "Al", "Co", "Co", "Co", "Co", "Co", "Co", "Co", "Co", "Co", "Co", "Co", "Al", "Al", "Al", "Al", "Al", "Al", "Al", "Al", "Al", "Al", "Al", "Co", "Co", "Co", "Co", "Co", "Co", "Co", "Co", "Co", "Co", "Co"], "positions_angstrom": [[-1.777, 8.103, 5.5], [1.703, 1.59, 5.5], [4.925, 8.103, 5.5], [1.171, 8.955, 5.941], [-5.531, 8.955, 5.941], [-2.051, 2.442, 5.941], [-0.294, 12.294, 6.031], [3.186, 5.781, 6.031], [-3.516, 5.781, 6.031], [3.168, 8.015, 6.378], [-3.534, 8.015, 6.378], [-0.054, 1.502, 6.378], [3.315, 10.131, 6.38], [-3.387, 10.131, 6.38], [0.093, 3.618, 6.38], [1.325, 10.902, 6.647], [4.805, 4.388, 6.647], [-1.897, 4.388, 6.647], [-5.298, 5.097, 6.925], [-2.076, 11.61, 6.925], [1.404, 5.097, 6.925], [-7.236, 5.974, 6.684], [6.168, 5.974, 6.684], [-0.534, 5.974, 6.684], [-0.424, 8.026, 6.936], [-7.126, 8.026, 6.936], [6.279, 8.026, 6.936], [-0.626, 10.174, 7.434], [2.854, 3.661, 7.434], [-3.848, 3.661, 7.434], [1.572, 7.061, 7.64], [-5.13, 7.061, 7.64], [8.274, 7.061, 7.64], [-2.363, 7.959, 7.983], [1.117, 1.445, 7.983], [4.339, 7.959, 7.983], [1.56, 10.605, 8.615], [5.04, 4.091, 8.615], [-1.662, 4.091, 8.615], [-5.583, 4.788, 8.985], [-2.361, 11.302, 8.985], [1.119, 4.788, 8.985], [-0.148, 8.24, 9.221], [-6.85, 8.24, 9.221], [6.554, 8.24, 9.221], [-0.392, 10.426, 9.527], [3.088, 3.913, 9.527], [-3.614, 3.913, 9.527], [-0.188, 12.456, 9.63], [3.292, 5.942, 9.63], [-3.41, 5.942, 9.63], [1.348, 6.828, 9.787], [-5.354, 6.828, 9.787], [8.05, 6.828, 9.787], [-2.122, 7.497, 9.957], [1.358, 0.984, 9.957], [4.58, 7.497, 9.957], [2.626, 8.372, 10.128], [-4.082, 8.378, 10.114], [-0.58, 1.876, 10.108], [2.835, 10.403, 10.217], [-3.852, 10.386, 10.248], [-0.374, 3.883, 10.215], [-7.345, 6.079, 10.526], [6.112, 6.064, 10.511], [-0.622, 6.07, 10.526], [-1.891, 9.5, 10.734], [1.593, 3.018, 10.793], [4.796, 9.495, 10.738], [0.926, 10.294, 11.08], [4.375, 3.827, 11.141], [-2.299, 3.799, 11.077], [-5.172, 6.394, 11.768], [8.28, 6.413, 11.818], [1.547, 6.234, 11.802], [-2.372, 7.2, 12.137], [1.111, 0.735, 12.195], [4.399, 7.166, 12.081], [3.103, 10.669, 12.33], [-3.587, 10.589, 12.356], [-0.146, 4.102, 12.347], [-7.111, 6.335, 12.652], [6.373, 6.297, 12.632], [-0.408, 6.279, 12.64], [-0.182, 8.281, 12.742], [-6.917, 8.364, 12.76], [6.479, 8.322, 12.806], [-2.122, 9.176, 13.067], [1.304, 2.733, 12.966], [4.506, 9.189, 12.88], [1.144, 9.849, 13.036], [4.655, 3.33, 13.135], [-2.136, 3.373, 13.044], [-0.807, 10.748, 13.175], [2.666, 4.173, 13.591], [-4.123, 4.239, 13.067], [-3.86, 6.239, 13.296], [9.597, 6.263, 13.461], [2.946, 6.333, 13.277], [2.555, 8.376, 13.266], [-4.091, 8.444, 13.687], [-0.731, 1.95, 13.645], [1.39, 11.848, 13.799], [4.834, 5.369, 13.77], [-1.937, 5.337, 13.81], [-5.755, 6.414, 14.289], [7.54, 5.974, 14.342], [0.749, 6.018, 14.456], [6.69, 13.585, 16.001], [3.818, 14.159, 15.698], [-7.149, 16.496, 15.862], [1.074, 14.683, 15.86], [0.146, 10.588, 15.878], [-0.79, 19.603, 15.816], [-1.53, 15.286, 15.643], [-2.52, 11.152, 15.686], [-4.413, 15.894, 15.793], [-5.299, 11.82, 15.657], [1.838, 18.99, 15.934], [5.67, 15.862, 15.657], [2.737, 16.487, 15.615], [1.908, 12.331, 15.788], [0.159, 17.068, 15.856], [-0.671, 12.951, 16.033], [8.347, 15.334, 15.833], [-2.541, 17.636, 15.686], [-3.334, 13.642, 15.857], [4.712, 11.722, 15.783], [-6.279, 14.164, 15.821], [-8.97, 14.951, 15.886], [6.976, 15.65, 17.759], [4.247, 16.234, 17.654], [3.417, 12.089, 17.739], [1.521, 16.83, 17.754], [0.7, 12.666, 17.828], [-0.178, 8.551, 17.788], [-1.25, 17.423, 17.738], [-2.121, 13.275, 17.818], [-3.989, 17.991, 17.716], [-4.84, 13.862, 17.722], [-7.591, 14.474, 17.787], [5.18, 13.866, 17.762], [2.487, 14.452, 17.748], [1.621, 10.323, 17.806], [-0.292, 15.084, 17.78], [-1.183, 10.905, 17.795], [-2.179, 19.758, 17.835], [-3.019, 15.649, 17.751], [-3.911, 11.462, 17.688], [-5.772, 16.258, 17.794], [3.309, 18.586, 17.758], [0.523, 19.218, 17.815], [6.592, 13.57, 19.738], [3.839, 14.162, 19.738], [-7.175, 16.53, 19.738], [1.085, 14.754, 19.738], [0.253, 10.609, 19.738], [-0.836, 19.491, 19.738], [-1.668, 15.346, 19.738], [-2.5, 11.201, 19.738], [-4.422, 15.938, 19.738], [-5.254, 11.793, 19.738], [1.917, 18.898, 19.738], [5.631, 15.938, 19.738], [2.878, 16.53, 19.738], [2.046, 12.385, 19.738], [0.124, 17.122, 19.738], [-0.708, 12.977, 19.738], [8.385, 15.346, 19.738], [-2.629, 17.714, 19.738], [-3.461, 13.57, 19.738], [4.8, 11.793, 19.738], [-6.214, 14.162, 19.738], [-8.968, 14.754, 19.738], [7.008, 15.642, 21.73], [4.255, 16.234, 21.73], [3.423, 12.089, 21.73], [1.501, 16.826, 21.73], [0.669, 12.681, 21.73], [-0.163, 8.537, 21.73], [-1.252, 17.418, 21.73], [-2.084, 13.274, 21.73], [-4.006, 18.01, 21.73], [-4.838, 13.866, 21.73], [-7.591, 14.458, 21.73], [5.215, 13.866, 21.73], [2.462, 14.458, 21.73], [1.63, 10.313, 21.73], [-0.292, 15.05, 21.73], [-1.123, 10.905, 21.73], [-2.213, 19.787, 21.73], [-3.045, 15.642, 21.73], [-3.877, 11.497, 21.73], [-5.799, 16.234, 21.73], [3.294, 18.602, 21.73], [0.54, 19.195, 21.73]]}, "notes_on_the_results": {"warnings": ["The ceramic's top, from which the height is taken, is at its highest O, and 0.20 Å above the bare face's. Of the atoms in its outer 1 Å, 2 of 12 O have risen by 0.20 to 0.23 Å and 3 of 12 O have sunk by 0.19 to 0.44 Å. The rest have kept their heights within 0.1 Å."]}, "run_times": ["search of a film's placings with PET-MAD (196 atoms): 228 s on 16 vCPUs (AMD EPYC).", "r²SCAN+rVV10 relaxation of a slab, 5 runs (88 to 196 atoms): 70 to 1,324 s each on 16 vCPUs (AMD EPYC, Intel Xeon).", "r²SCAN+rVV10 levels of a slab (196 atoms): 306 s on 16 vCPUs (AMD EPYC)."]}